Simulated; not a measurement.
{"formula": "Sc2Pt2Zn15", "space_group": "R-3m", "property": "orbital make-up of the electronic states", "method": {"name": "r²SCAN, with Löwdin's projections of the states", "program": "our DFT code", "known_error": "In our tests on 61 crystals, our DFT code and VASP agreed within 0.05 eV on a centre and 1 point on a share nine times in ten, but another choice of orbitals often changes a share by 10 to 60% of itself, and typically moves a centre by 0.1 eV, or by 0.3 for an early metal's d and 0.7 for a metal's p."}, "notes": ["Our DFT code projects the states on free atoms' orbitals, made orthogonal by Löwdin's method, and our own script averages over energy, so counts and shares are approximate.", "A shell's centre is the mean energy of the middle 80% of its filled states, over all its element's atoms, and its marks are the means around their 10% and 90% points. Its count includes its share of the bonds, so a formally empty shell has one too.", "In our tests against measurement (in arXiv:1505.05245 and arXiv:2007.11150), r²SCAN put the d states of Zn and Cd 1.6 to 3.2 eV too high.", "Energies are from the Fermi level, and states are counted down to −12 eV, or −17 for Sc 3d and Zn 3d. A shell may have gaps between its marks, so its centre is a mean and needn't be a level. Weight in a distant band can pull a mark far out, and the centre too.", "Densities of states are of both spins, and are converged to about 5%, except beside narrow peaks and in dips. Those at the Fermi level are averaged over about 0.1 eV, so beside a steep edge they take in its tail.", "The d shell of Sc is wide enough to take in part of the neighbours' states, so its weight in the filled states and at the Fermi level can be too high.", "These states are calculated without spin–orbit coupling, which would split Pt 5d."], "caution": "Some of these results are doubtful; see the notes after them.", "values": {"filled_shells": {"Sc 3d": {"electrons_per_atom": 2.2, "centre_eV": -1.77, "lower_mark_eV": -5.7, "upper_mark_eV": -0.2}, "Pt 5d": {"electrons_per_atom": 9.3, "centre_eV": -3.42, "lower_mark_eV": -5.7, "upper_mark_eV": -1.8}, "Zn 3d": {"electrons_per_atom": 10.0, "centre_eV": -7.79, "lower_mark_eV": -8.5, "upper_mark_eV": -7.1}}, "states_at_the_fermi_level_per_eV_per_atom": 0.42, "mean_states_per_eV_per_atom_in_ranges_from_the_fermi_level": {"−1.5 to 0 eV": 0.36, "−0.3 to 0 eV": 0.37, "0 to 0.3 eV": 0.4, "0 to 1.5 eV": 0.29}, "shares_at_the_fermi_level_percent": {"Sc 3d": 35, "Pt 5d": 7, "Zn 3d": 2, "the rest": 55}, "states_at_the_fermi_level_per_eV_per_atom_of_its_element": {"Sc 3d": 1.4, "Pt 5d": 0.3, "Zn 3d": 0.01}}, "structure": {"cell": {"a": 8.783, "c": 12.8}, "sites": [["Sc", "6c", 0, 0, 0.3332], ["Pt", "6c", 0, 0, 0.1142], ["Zn", "9d", 0.5, 0, 0.5], ["Zn", "18f", 0.2912, 0, 0], ["Zn", "18h", 0.1616, 0.8384, 0.4828]], "relaxed_in": "r²SCAN", "starting_structure": "a calculated one from the Alexandria database"}, "ground_state": {"method": "r²SCAN", "program": "our DFT code", "energy_above_hull_meV_per_atom": 43, "magnetic_order": "none"}, "notes_on_the_results": {"notes": ["Within 1.5 eV of the Fermi level the density of states, per eV and atom and averaged over about 0.1 eV, is highest (0.42) at −1.15 eV. Within 1.5 eV of the Fermi level it is lowest (0.23) at −0.35 eV.", "The rest of the states lies in shells that aren't named, such as most elements' outer s, or in no orbital, as between the atoms. At the Fermi level it is so large that the named shells are a poor description. Most metals' empty p shells aren't projected on, so their neighbours' counts and shares take in part of that weight."]}, "run_times": {"this_property": ["Our DFT code, r²SCAN single point with density of states (19 atoms, 6×6×6 k-mesh, 10×10×10 k-mesh for the density of states): 46 s on 16 vCPUs (Intel Xeon)."]}}